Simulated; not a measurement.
{"formula": "La2Ir4AuSb3", "space_group": "P-4m2", "property": "orbital make-up of the electronic states", "method": {"name": "r²SCAN, with Löwdin's projections of the states", "program": "our DFT code", "known_error": "In our tests on 61 crystals, our DFT code and VASP agreed within 0.05 eV on a centre and 1 point on a share nine times in ten, but another choice of orbitals often changes a share by 10 to 60% of itself, and typically moves a centre by 0.1 eV, or by 0.3 for an early metal's d and 0.7 for a metal's p."}, "notes": ["Our DFT code projects the states on free atoms' orbitals, made orthogonal by Löwdin's method, and our own script averages over energy, so counts and shares are approximate.", "A shell's centre is the mean energy of the middle 80% of its filled states, over all its element's atoms, and its marks are the means around their 10% and 90% points. Its count includes its share of the bonds, so a formally empty shell has one too.", "Energies are from the Fermi level, and states are counted down to −12 eV, or −17 for La 5d, Sb 5s and Sb 5p. A shell may have gaps between its marks, so its centre is a mean and needn't be a level. Weight in a distant band can pull a mark far out, and the centre too.", "Densities of states are of both spins, and are converged to about 5%, except beside narrow peaks and in dips. Those at the Fermi level are averaged over about 0.1 eV, so beside a steep edge they take in its tail.", "The rest of the states lies in shells that aren't named, such as most elements' outer s, or in no orbital, as between the atoms. Most metals' empty p shells aren't projected on, so their neighbours' counts and shares take in part of that weight.", "The d shell of La is wide enough to take in part of the neighbours' states, so its weight in the filled states and at the Fermi level can be too high.", "The f shell of La is empty in the free atom, so its count is mixed in from other states, and its weight in the filled states and at the Fermi level depends much on the projection.", "These states are calculated without spin–orbit coupling, which would split Au 5d, Ir 5d and Sb 5p."], "structure": {"cell": {"a": 4.403, "c": 11.032}, "sites": [["La", "2g", 0, 0.5, 0.2606], ["Ir", "1a", 0, 0, 0], ["Ir", "1b", 0.5, 0.5, 0], ["Ir", "2g", 0, 0.5, 0.6379], ["Au", "1c", 0.5, 0.5, 0.5], ["Sb", "1d", 0, 0, 0.5], ["Sb", "2g", 0, 0.5, 0.8668]], "relaxed_in": "r²SCAN", "starting_structure": "a calculated one from the Alexandria database"}, "values": {"filled_shells": {"La 5d": {"electrons_per_atom": 2.2, "centre_eV": -2.8, "lower_mark_eV": -7.7, "upper_mark_eV": -0.5}, "La 4f": {"electrons_per_atom": 0.2, "centre_eV": -1.9, "lower_mark_eV": -5.1, "upper_mark_eV": -0.3}, "Ir 5d": {"electrons_per_atom": 8.2, "centre_eV": -2.9, "lower_mark_eV": -5.3, "upper_mark_eV": -1.2}, "Au 5d": {"electrons_per_atom": 9.6, "centre_eV": -4.87, "lower_mark_eV": -6.0, "upper_mark_eV": -1.9}, "Sb 5s": {"electrons_per_atom": 1.5, "centre_eV": -10.63, "lower_mark_eV": -11.5, "upper_mark_eV": -5.5}, "Sb 5p": {"electrons_per_atom": 3.3, "centre_eV": -4.45, "lower_mark_eV": -6.5, "upper_mark_eV": -1.1}}, "states_at_the_fermi_level_per_eV_per_atom": 0.31, "mean_states_per_eV_per_atom_in_ranges_from_the_fermi_level": {"−1.5 to 0 eV": 0.59, "−0.3 to 0 eV": 0.3, "0 to 0.3 eV": 0.49, "0 to 1.5 eV": 0.52}, "shares_at_the_fermi_level_percent": {"Ir 5d": 45, "La 5d": 20, "Sb 5p": 17, "La 4f": 4, "Au 5d": 3, "Sb 5s": 1, "the rest": 10}, "states_at_the_fermi_level_per_eV_per_atom_of_its_element": {"La 5d": 0.32, "La 4f": 0.063, "Ir 5d": 0.35, "Au 5d": 0.096, "Sb 5s": 0.013, "Sb 5p": 0.17}}, "ground_state": {"method": "r²SCAN", "program": "our DFT code", "energy_above_hull_meV_per_atom": 64, "magnetic_order": "none"}, "notes_on_the_results": {"notes": ["Within 1.5 eV of the Fermi level the density of states, per eV and atom and averaged over about 0.1 eV, is highest (0.92) at −1.25 eV. Within 1.5 eV of the Fermi level it is lowest (0.28) at −0.10 eV."]}, "run_times": {"this_property": ["Our DFT code, r²SCAN single point with density of states (10 atoms, 256 k-points, 1,350-point k-mesh for the density of states): 25 s on 16 vCPUs (AMD EPYC)."]}}